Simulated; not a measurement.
{"formula": "MnCr3(PO4)4", "space_group": "Pm", "property": "relaxed structure and formation energy", "method": {"name": "r²SCAN+U (U = 1.7 eV on Mn and 1 eV on Cr)", "program": "dft", "known_error": "On oxides and halides with a U in our tests, it missed measured formation enthalpies by 0.03 eV per atom and volumes by 1% on average. Its competing phases and elements may have used any of our builds. Put on one zero, their energies agreed within 0.13 meV per atom in nine of ten, but about one magnetic run in fifty ended in another state."}, "notes": ["A learned potential took the relaxation's first steps, and DFT finished it. No distortion of lower symmetry was looked for, except any that an order of spins or orbitals brings, so the crystal may be unstable against one.", "The hull is built from a list of measured and predicted phases of these elements, in the same method. Most of those were relaxed by a learned potential and then loosely by DFT, which in a few left the potential's cell as it was.", "The energies of the metals with a U, and of O₂, F₂ and Cl₂, each have a shift that is fitted to measured formation enthalpies.", "A label such as Cr1 counts that element's sites, in the structure's order.", "The formation energy is relative to Mn's fitted energy, Cr's fitted energy, black P (measured enthalpies usually start from red P or else from white P, which lies higher) and O₂'s fitted energy.", "In our tests on oxides, the gap in r²SCAN with a U missed measured ones by 0.5 eV on average, and was about as often too wide as too narrow.", "r²SCAN+U can choose the wrong magnetic order, or give one to a crystal that really has none."], "caution": "Some of these results are doubtful; see the notes after them.", "values": {"formation_energy_eV_per_atom": -2.409, "energy_above_hull_meV_per_atom": 28, "band_gap_eV": 1.34, "gap_is_direct": false, "least_direct_gap_eV": 1.43, "density_g_per_cm3": 3.76, "volume_Å3_per_atom": 10.86, "magnetic_order": "ferrimagnetic", "kind_of_order_is_decided_in_this_method": false, "net_moment_μB_per_formula_unit": 1.0, "dimensions_of_bonding": 3, "is_polar": true, "nearest_neighbours_Å": {"P–O": 1.51, "Mn–O": 1.85, "Cr–O": 1.91}, "neighbours": {"Mn": "6 O at 1.85 to 2.23 Å [MnO₆ octahedron, uneven bonds, angles 66 to 113°]", "Cr1, Cr2 and Cr3": "6 O at 1.91 to 2.07 Å [CrO₆ octahedron, angles 70 to 110°]", "P1, P2, P3 and P4": "4 O at 1.51 to 1.58 Å", "O1, O3, O5, O6, O7 and O8": "1 P at 1.51 Å and 1 Cr at 1.91 to 1.96 Å (P–O–Cr 132 to 138°)", "O2 and O4": "1 P at 1.52 to 1.54 Å and 1 Mn at 1.85 to 1.90 Å (P–O–Mn 132 to 133°)", "O9 and O11": "1 P at 1.56 to 1.57 Å, 1 Mn at 2.01 to 2.23 Å and 1 Cr at 2.00 to 2.05 Å", "O10 and O12": "1 P at 1.58 Å and 2 Cr at 2.04 to 2.07 Å"}, "shortest_distances_of_other_pairs_Å": {"Mn–Cr": 3.67, "Cr–Cr": 3.72}, "lowest_mixture_of_other_formulas": [{"formula": "CrPO4", "space_group": "Imma", "share_of_atoms": 0.75, "formation_energy_eV_per_atom": -2.47, "structure_is_from": "the Materials Project"}, {"formula": "MnPO4", "space_group": "P2_1/c", "share_of_atoms": 0.25, "formation_energy_eV_per_atom": -2.34, "structure_is_by_analogy": true}], "energy_above_that_mixture_meV_per_atom": 28}, "structure": {"cell": {"a": 4.717, "b": 5.695, "c": 9.705, "beta": 90.87}, "sites": [["Mn", "1a", 0.0296, 0, 0.001], ["Cr", "1a", 0.4015, 0, 0.507], ["Cr", "1b", 0.5106, 0.5, 0.0499], ["Cr", "1b", 0.9031, 0.5, 0.5462], ["P", "1a", 0.5692, 0, 0.1873], ["P", "1a", 0.8477, 0, 0.688], ["P", "1b", 0.0714, 0.5, 0.8657], ["P", "1b", 0.3364, 0.5, 0.3647], ["O", "1a", 0.1628, 0, 0.6656], ["O", "1a", 0.2474, 0, 0.1614], ["O", "1a", 0.6226, 0, 0.3414], ["O", "1a", 0.7897, 0, 0.8416], ["O", "1b", 0.1325, 0.5, 0.7135], ["O", "1b", 0.2687, 0.5, 0.2126], ["O", "1b", 0.6528, 0.5, 0.3894], ["O", "1b", 0.7576, 0.5, 0.8917], ["O", "2c", 0.2305, 0.2935, 0.9417], ["O", "2c", 0.1855, 0.2912, 0.4426], ["O", "2c", 0.7136, 0.212, 0.1153], ["O", "2c", 0.6912, 0.2087, 0.612]], "relaxed_in": "r²SCAN+U (U = 1.7 eV on Mn and 1 eV on Cr)", "before_relaxation": {"source": "a calculated one from the Materials Project", "space_group": "Pm", "cell": {"a": 4.802, "b": 5.838, "c": 9.912, "beta": 90.7}, "sites": [["Mn", "1a", 0, 0, 0], ["Cr", "1a", 0.4178, 0, 0.5065], ["Cr", "1b", 0.4761, 0.5, 0.0499], ["Cr", "1b", 0.9193, 0.5, 0.5468], ["P", "1a", 0.5329, 0, 0.1815], ["P", "1a", 0.8676, 0, 0.6832], ["P", "1b", 0.03, 0.5, 0.8702], ["P", "1b", 0.3588, 0.5, 0.3697], ["O", "1a", 0.1816, 0, 0.6674], ["O", "1a", 0.2121, 0, 0.1634], ["O", "1a", 0.6046, 0, 0.3316], ["O", "1a", 0.7897, 0, 0.8323], ["O", "1b", 0.1133, 0.5, 0.7227], ["O", "1b", 0.2709, 0.5, 0.2224], ["O", "1b", 0.6738, 0.5, 0.387], ["O", "1b", 0.7168, 0.5, 0.8878], ["O", "2c", 0.184, 0.2983, 0.9485], ["O", "2c", 0.2122, 0.2958, 0.4495], ["O", "2c", 0.6721, 0.2073, 0.1073], ["O", "2c", 0.7156, 0.2042, 0.6057]]}}, "notes_on_the_results": {"notes": ["Through its 6 O, Mn shares an edge with 1 P, and corners with 4 Cr and 4 P. Through their 6 O, Cr1 and Cr3 each share an edge with 1 P, and corners with 4 Cr (Cr–O–Cr 129 to 130°) and 4 P. Through its 6 O, Cr2 shares an edge with 1 P, and corners with 4 Mn and 4 P. Through its 4 O, each P shares edges with 0 to 1 Mn and 0 to 1 Cr, and corners with 0 to 2 Mn and 2 to 4 Cr.", "No other structure of this formula was found to lie lower.", "The magnetic order is undecided, since the lowest states are too close to rank with confidence.", "Occupations of the d shells' natural orbitals, out of 1 for each spin, with U = 1 eV on Cr and 1.7 eV on Mn: Mn, majority 1.00, 0.99 × 3, 0.42 and minority 0.23, 0.13, 0.08, 0.07, 0.06; Cr1, majority 0.98 × 3, 0.28, 0.26 and minority 0.23, 0.20, 0.09 × 2, 0.07; Cr2, majority 0.98 × 3, 0.28, 0.26 and minority 0.23, 0.21, 0.09, 0.08 × 2; Cr3, majority 0.98 × 3, 0.28, 0.26 and minority 0.23, 0.20, 0.09 × 2, 0.07.", "The electrons with a U may settle in several states, and this is the lowest that a search found in this cell.", "The band gap runs from the top of the valence bands at Γ in the minority spin to the bottom of the conduction bands at the zone-boundary point k = (0.5, 0, 0) in the other. The least direct gap within one spin lies at the zone-boundary point k = (0.5, 0, 0). Here k is in the reciprocal axes of the conventional cell."]}, "run_times": {"relaxation_and_ground_state": ["The learned potential PET-OMat, first guess at the structure, which DFT may not use (24 atoms): 10 s on 4 vCPUs (Intel Xeon).", "r²SCAN+U single point, 17 runs (24 atoms, spin-polarised): from 20 s (24 k-points, light settings) to 41 s (36 k-points) on 4 vCPUs (AMD EPYC), summing to 7.1 min.", "r²SCAN+U single point, 29 runs (spin-polarised): from 9 s (48 atoms, 12 k-points, light settings) to 70 s (48 atoms, 84 k-points) on 16 vCPUs (AMD EPYC), summing to 10 min.", "r²SCAN+U search for the lowest filling of the orbitals, 2 runs (24 atoms, 12 k-points, spin-polarised, light settings): 31 to 91 s each on 4 vCPUs (AMD EPYC).", "r²SCAN+U relaxation (24 atoms, 36 k-points, spin-polarised, 7 steps): 27 s on 16 vCPUs (AMD EPYC).", "r²SCAN+U single point with band energies, 2 runs (24 atoms, 168 k-points, spin-polarised): 38 s (bands at 10 k-points) and 60 s (bands at 95 k-points) on 16 vCPUs (AMD EPYC).", "Together these used 3.9 vCPU-hours."]}}